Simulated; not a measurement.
{"formula": "MgZn7Se8", "space_group": "F-43m", "property": "a dopant's or impurity's charge states, levels and formation energy", "of": {"defect": "Zr on Mg's site"}, "series": ["Guests on Mg's site in MgZn7Se8 (F-43m)", "Zr on Mg's site in different crystals"], "results": {"r²SCAN": {"method": {"name": "r²SCAN supercell at one k-point, searched from several starting structures in PBEsol, corrected for its size, and set against HSE06's band edges, with the energies of the states that are stable or nearly so from a larger supercell of 128 atoms", "program": "VASP 6.6.1 for the supercells and the alignment of the band edges, and our DFT code for the host's permittivities, gap in HSE06 and competing phases, with our own scripts for the search, the relaxations and the size correction", "known_error": "As it's run here, against 33 measured levels of 4d and 5d metals on a site (21 in Si or Ge), this method was 0.18 eV off on average, or 14% of the gap (35% at worst), and mostly too high, where guessing mid-gap is 26% off. Any that it didn't find in the gap (5) count as at its edge. That passed our mark. The tests of the method as it's run here weren't blind: the calculation, and our rules for which values count, were refined after results on those cases had been seen, though nothing was fitted to them. Formation energies were checked only for 8 interstitial 3d metals in Si, and were 0.43 eV (16%) from measured ones on average, and mostly too low.", "formation_energies": "They are VASP's, all lowered by 0.02 eV, which is our DFT code's difference from it on single points at a charge of +2, each with its own elements. That is because VASP's PAW files here are lighter."}, "values": {"host_band_gap_in_HSE06_eV": 2.5, "stable_charges": [2, 1, 0], "further_charges_may_be_stable": true, "transition_levels": [{"charges": "+2/+1", "above_valence_band_eV": 1.5, "below_conduction_band_eV": 0.99}, {"charges": "+1/0", "above_valence_band_eV": 2.32, "below_conduction_band_eV": 0.18}], "formation_energy_with_fermi_level_at_valence_band_top_eV": {"+2": -1.36, "+1": 0.14, "0": 2.46}, "formation_energy_with_fermi_level_in_mid_gap_eV": 1.14, "growth_for_these_energies": {"favours_the_defect": "most", "chemical_potentials_from_elements_at_0_K_eV": {"Zr": -1.49, "Mg": -1.28}, "in_equilibrium_with": ["the phases into which the crystal would decompose, in its place", "solid Zr₅Zn₃₉ from the Materials Project", "solid ZnSe from the Materials Project", "solid MgSe from the Materials Project", "solid Zr₂Se₃ (structure by analogy)"]}, "unpaired_electrons": {"+2": 0, "+1": 1, "0": 2}, "capture_of_a_carrier": {"charge_before": 1, "captures": "hole", "zero_phonon_line_eV": 1.5, "relaxation_energy_eV": 0.27, "mean_phonon_energy_meV": 25, "huang_rhys_factor": 10.6, "classical_barrier_to_nonradiative_capture_eV": 1.42, "emission_peak_if_radiative_eV": 1.23, "emission_width_at_300_K_eV": 0.29}}, "bader_charges": {"method": "Bader's partition of r²SCAN's density in our DFT code, on VASP's structures and spins, in units of e. They are usually much smaller than formal charges.", "by_the_cell's_charge": {"+2": {"guest": 2.0, "atom_that_it_replaces": 1.64, "nearest_neighbours": [{"element": "Se", "count": 4, "mean_charge": -0.92, "in_the_perfect_crystal": -1.04}]}, "+1": {"guest": 1.74, "atom_that_it_replaces": 1.64, "nearest_neighbours": [{"element": "Se", "count": 4, "mean_charge": -0.95, "in_the_perfect_crystal": -1.04}]}, "0": {"guest": 1.42, "atom_that_it_replaces": 1.64, "nearest_neighbours": [{"element": "Se", "count": 4, "mean_charge": -0.96, "in_the_perfect_crystal": -1.04}]}}}, "second_code": {"method": "Our DFT code repeated the stable states in r²SCAN as single points on VASP's structures and spins, with its own PAW files and its own energies of the elements. It then searched each for a lower electronic state, with the spin free and the atoms held. The structures, the band edges, any change in a larger supercell and any hydrogen-like estimate are taken from the first calculation, so those aren't checked.", "levels_above_valence_band": {"(+2/+1)": {"VASP_eV": 1.5, "dft_eV": 1.52, "difference_as_percent_of_the_gap": 0.6}, "(+1/0)": {"VASP_eV": 2.32, "dft_eV": 2.33, "difference_as_percent_of_the_gap": 0.2}}, "formation_energy_from_the_elements_in_mid_gap": {"VASP_eV": 0.95, "dft_eV": 0.93, "difference_as_percent": -2.1}, "search_by_charge": {"+2": "It found no state more than 0.05 eV lower.", "+1": "It found no state more than 0.05 eV lower.", "0": "It found no state more than 0.05 eV lower."}}, "g0w0": {"method": "Our DFT code ran G₀W₀ from r²SCAN, without spin–orbit coupling, on the host's own cell, with a k-mesh of 2×2×2, and on the defect's closed shells, with the supercell's 64 sites and one k-point. A closed shell's quasiparticle gives the level with the atoms held, and our own code corrects that for the cell's size, taking its charge as a point. VASP's energy of the relaxation that follows is added where an electron leaves, and subtracted where one arrives. A level that takes several electrons at once is the mean of its steps. These levels weren't converged in the cell's size or checked against measurements, and a d or f level can depend strongly on the functional from which G₀W₀ starts.", "host's_gap_eV": 2.88, "levels": {"(+2/+1)": {"r²SCAN's_level_as_percent_of_HSE06's_gap": 60, "G₀W₀'s_level_above_its_valence_band_eV": 1.81, "as_percent_of_its_gap": 63, "steps": [{"from_charge": 2, "to_charge": 1, "G₀W₀'s_level_with_the_atoms_held_eV": 2.11, "r²SCAN's_relaxation_energy_eV": 0.26, "change_in_a_larger_supercell_eV": -0.04}]}}}}, "HSE06": {"method": {"name": "HSE06 supercell at one k-point, with the atoms relaxed from where r²SCAN left them after a search in PBEsol, and corrected for its size, with r²SCAN's changes of energy in a larger supercell of 128 atoms", "program": "Our DFT code, after the semilocal runs in VASP 6.6.1, with our own scripts for the search, the relaxations and the size correction", "known_error": "As it's run here, against 33 measured levels of 4d and 5d metals on a site (21 in Si or Ge), this method was 0.12 eV off on average, or 10% of the gap (32% at worst), and mostly too high, where guessing mid-gap is 26% off. Any that it didn't find in the gap (6) count as at its edge. That passed our mark. The tests of the method as it's run here weren't blind: the calculation, and our rules for which values count, were refined after results on those cases had been seen, though nothing was fitted to them."}, "values": {"host_band_gap_eV": 2.5, "stable_charges": [2, 1, 0], "further_charges_may_be_stable": true, "transition_levels": [{"charges": "+2/+1", "above_valence_band_eV": 1.43, "below_conduction_band_eV": 1.07}, {"charges": "+1/0", "above_valence_band_eV": 2.37, "below_conduction_band_eV": 0.12}]}}, "DD-RSH-CAM": {"method": {"name": "DD-RSH-CAM supercell at one k-point, with the atoms relaxed from where r²SCAN left them after a search in PBEsol, and corrected for its size, with r²SCAN's changes of energy in a larger supercell of 128 atoms", "program": "Our DFT code, after the semilocal runs in VASP 6.6.1, with our own scripts for the search, the relaxations and the size correction", "known_error": "As it's run here, against 31 measured levels of 4d and 5d metals on a site (21 in Si or Ge), this method was 0.17 eV off on average, or 13% of the gap (32% at worst), and mostly too high, where guessing mid-gap is 25% off. Any that it didn't find in the gap (6) count as at its edge. That passed our mark. It gave no value for 2 more. The tests of the method as it's run here weren't blind: the calculation, and our rules for which values count, were refined after results on those cases had been seen, though nothing was fitted to them."}, "values": {"host_band_gap_eV": 3.2, "stable_charges": [2, 1, 0], "further_charges_may_be_stable": true, "transition_levels": [{"charges": "+2/+1", "above_valence_band_eV": 1.73, "below_conduction_band_eV": 1.47}, {"charges": "+1/0", "above_valence_band_eV": 2.7, "below_conduction_band_eV": 0.5}], "capture_of_a_carrier": {"charge_before": 1, "captures": "hole", "zero_phonon_line_eV": 1.73, "relaxation_energy_eV": 0.33, "mean_phonon_energy_meV": 26, "huang_rhys_factor": 12.6, "classical_barrier_to_nonradiative_capture_eV": 1.51, "emission_peak_if_radiative_eV": 1.4, "emission_width_at_300_K_eV": 0.32}}}}, "formation_energy_from_the_elements_in_mid_gap": {"about": "The guest comes from its element at 0 K, and any atom that it replaces returns to its own, so no compound limits their chemical potentials. The Fermi level is in the middle of HSE06's gap, and each method has its own lowest charge there. The elements have r²SCAN's structures and magnetic orders in each method, but for weak moments and moves worth under 0.05 eV, and any change that r²SCAN found in a larger supercell is added in each. Unless it's noted otherwise, the r²SCAN and rev-vdW-DF2 values are VASP's, shifted by our DFT code's difference from it on single points in r²SCAN. The HSE06 value comes from the same code and supercells as its levels, with no dispersion forces. The rev-vdW-DF2 value comes from single points in VASP on r²SCAN's structures and spins, at each charge within 0.5 eV of the lowest in r²SCAN. HSE06's and rev-vdW-DF2's formation energies haven't been checked against measurements. HSE06's value rests on elemental Zr, and a hybrid is poorly suited to a metal with partly filled d bands.", "r²SCAN": {"program": "VASP, shifted towards our DFT code", "charge": 2, "energy_eV": 0.93}, "HSE06": {"program": "our DFT code", "charge": 2, "energy_eV": 0.93, "by_charge_with_fermi_level_at_valence_band_top_eV": {"+2": -1.57, "+1": -0.14, "0": 2.24}}, "rev-vdW-DF2": {"program": "VASP, shifted towards our DFT code", "charge": 2, "energy_eV": 1.06}, "agreement": {"on_the_sign": "they agree", "spread_eV": 0.13, "spread_as_percent_of_the_mean_size": 13}}, "explaining_quantities": {"about": "These are for the first supercell, and the charges that came out stable, except those whose energy is only an estimate. Each functional relaxes from the last one's structure, and stops once it's predicted to gain under 8 meV more (16 in r²SCAN, after its first step), so distances may be a few hundredths of an Å off its own minimum, or still the last one's. One k-point can split bonds that should be equal, by as much as 6% for a soft centre in a narrow gap, and so a splitting of that size doesn't show a real distortion. A guest's move off its site may be false too. Orbitals are Kohn–Sham ones at the supercell's one k-point, which misses the band edges, and count from that functional's own valence-band top with no correction for the cell's charge, so they aren't transition levels. The nearest atoms needn't all be bonded.", "host_band_edges_on_r²SCAN's_structure_with_the_mean_potentials_aligned": {"r²SCAN": {"valence_band_top_eV": 0.0, "conduction_band_bottom_eV": 1.95}, "HSE06": {"valence_band_top_eV": -0.34, "conduction_band_bottom_eV": 2.16}}, "host_static_permittivity_in_r²SCAN_principal_values": [9.2, 9.2, 9.2], "r²SCAN": {"moments_and_shares": "within VASP's atomic spheres", "nearest_atoms_of_the_replaced_atom_Å": {"Se": [2.52, 2.52, 2.52, 2.52]}, "by_charge": {"+2": {"nearest_atoms_Å": {"Se": [2.54, 2.55, 2.55, 2.55]}, "guest_off_its_site_Å": 0.04, "largest_move_of_a_host_atom_Å": 0.12, "the_cell's_moment_μB": 0, "highest_filled_orbital": {"eV": -0.25, "percent_on_the_guest": 1}, "lowest_empty_orbital": {"eV": 1.76, "percent_on_the_guest": 75}}, "+1": {"nearest_atoms_Å": {"Se": [2.6, 2.6, 2.6, 2.6]}, "guest_off_its_site_Å": 0.03, "largest_move_of_a_host_atom_Å": 0.09, "the_cell's_moment_μB": 1, "moment_on_the_guest_μB": 0.65, "highest_filled_orbital": {"eV": 1.58, "percent_on_the_guest": 77}, "lowest_empty_orbital": {"eV": 2.12, "percent_on_the_guest": 77}}, "0": {"nearest_atoms_Å": {"Se": [2.63, 2.63, 2.63, 2.64]}, "guest_off_its_site_Å": 0.01, "largest_move_of_a_host_atom_Å": 0.12, "the_cell's_moment_μB": 2, "moment_on_the_guest_μB": 1.16, "highest_filled_orbital": {"eV": 2.2, "percent_on_the_guest": 78}, "lowest_empty_orbital": {"eV": 2.75, "percent_on_the_guest": 1}}}}, "HSE06": {"moments_and_shares": "Hirshfeld's and Voronoi's, in our DFT code", "nearest_atoms_of_the_replaced_atom_Å": {"Se": [2.52, 2.52, 2.52, 2.52]}, "by_charge": {"+2": {"nearest_atoms_Å": {"Se": [2.54, 2.54, 2.54, 2.54]}, "guest_off_its_site_Å": 0.04, "largest_move_of_a_host_atom_Å": 0.12, "the_cell's_moment_μB": 0, "highest_filled_orbital": {"eV": -0.28, "percent_on_the_guest": 1}, "lowest_empty_orbital": {"eV": 2.39, "percent_on_the_guest": 60}}, "+1": {"nearest_atoms_Å": {"Se": [2.58, 2.58, 2.58, 2.58]}, "guest_off_its_site_Å": 0.02, "largest_move_of_a_host_atom_Å": 0.08, "the_cell's_moment_μB": 1, "moment_on_the_guest_μB": 0.75, "highest_filled_orbital": {"eV": 1.52, "percent_on_the_guest": 64}, "lowest_empty_orbital": {"eV": 2.86, "percent_on_the_guest": 60}}, "0": {"nearest_atoms_Å": {"Se": [2.61, 2.61, 2.61, 2.62]}, "guest_off_its_site_Å": 0.01, "largest_move_of_a_host_atom_Å": 0.1, "the_cell's_moment_μB": 2, "moment_on_the_guest_μB": 1.41, "highest_filled_orbital": {"eV": 2.29, "percent_on_the_guest": 64}, "lowest_empty_orbital": {"eV": 3.32, "percent_on_the_guest": 1}}}}, "DD-RSH-CAM": {"moments_and_shares": "Hirshfeld's and Voronoi's, in our DFT code", "nearest_atoms_of_the_replaced_atom_Å": {"Se": [2.51, 2.51, 2.51, 2.51]}, "by_charge": {"+2": {"nearest_atoms_Å": {"Se": [2.51, 2.52, 2.52, 2.52]}, "guest_off_its_site_Å": 0.03, "largest_move_of_a_host_atom_Å": 0.12, "the_cell's_moment_μB": 0, "highest_filled_orbital": {"eV": -0.28, "percent_on_the_guest": 1}, "lowest_empty_orbital": {"eV": 2.97, "percent_on_the_guest": 59}}, "+1": {"nearest_atoms_Å": {"Se": [2.58, 2.58, 2.58, 2.58]}, "guest_off_its_site_Å": 0.02, "largest_move_of_a_host_atom_Å": 0.09, "the_cell's_moment_μB": 1, "moment_on_the_guest_μB": 0.76, "highest_filled_orbital": {"eV": 1.52, "percent_on_the_guest": 64}, "lowest_empty_orbital": {"eV": 3.42, "percent_on_the_guest": 60}}, "0": {"no_atom_moved_in_this_functional": true, "nearest_atoms_Å": {"Se": [2.62, 2.62, 2.62, 2.63]}, "guest_off_its_site_Å": 0.01, "largest_move_of_a_host_atom_Å": 0.12, "the_cell's_moment_μB": 2, "moment_on_the_guest_μB": 1.43, "highest_filled_orbital": {"eV": 2.35, "percent_on_the_guest": 65}, "lowest_empty_orbital": {"eV": 4.01, "percent_on_the_guest": 2}}}}}, "structure": {"host": {"relaxed_in": "r²SCAN", "relaxed_by": "our DFT code", "cell": {"a": 11.404}, "sites": [["Mg", "4a", 0, 0, 0], ["Zn", "4b", 0.5, 0.5, 0.5], ["Zn", "24g", 0.0001, 0.25, 0.25], ["Se", "16e", 0.128, 0.128, 0.128], ["Se", "16e", 0.6251, 0.6251, 0.6251]], "starting_structure": "an ordered model of a disordered alloy, made by putting other elements into a structure from the Materials Project or the Crystallography Open Database and relaxing it with the learned potential PET-OMat"}, "defect_in_r²SCAN": {"supercell_vectors_Å": [[0.0, 11.404, 0.0], [-11.404, 0.0, 0.0], [0.0, 0.0, 11.404]], "the_16_nearest_atoms_from_the_guest_by_charge_Å": {"+2": [["Se", -1.47, -1.47, 1.47], ["Se", -1.51, 1.45, -1.45], ["Se", 1.45, 1.45, 1.51], ["Se", 1.45, -1.51, -1.45], ["Zn", 0.04, 2.88, -2.89], ["Zn", 2.89, 2.88, -0.03], ["Zn", 2.89, 0.03, -2.89], ["Zn", 2.88, -0.1, 2.93], ["Zn", -2.93, -0.1, -2.88], ["Zn", -0.1, 2.88, 2.94], ["Zn", -2.94, 2.88, 0.1], ["Zn", 2.88, -2.94, 0.09], ["Zn", -0.09, -2.94, -2.88], ["Zn", 0.05, -2.92, 2.92], ["Zn", -2.92, -2.93, -0.05], ["Zn", -2.93, 0.05, 2.93]], "+1": [["Se", 1.51, 1.48, 1.5], ["Se", 1.51, -1.51, -1.48], ["Se", -1.55, 1.47, -1.48], ["Se", -1.53, -1.49, 1.49], ["Zn", 0.01, 2.86, -2.87], ["Zn", -0.06, 2.86, 2.9], ["Zn", -0.05, -2.9, -2.87], ["Zn", 2.89, 0.01, -2.88], ["Zn", 2.89, 2.88, -0.02], ["Zn", 0.02, -2.89, 2.89], ["Zn", 2.88, -0.04, 2.91], ["Zn", 2.88, -2.91, 0.04], ["Zn", -2.92, -0.05, -2.88], ["Zn", -2.93, 2.88, 0.04], ["Zn", -2.92, 0.02, 2.9], ["Zn", -2.91, -2.91, -0.02]], "0": [["Se", 1.52, 1.52, 1.51], ["Se", 1.52, -1.52, -1.52], ["Se", -1.52, 1.52, -1.52], ["Se", -1.53, -1.52, 1.52], ["Zn", 0.0, -2.88, 2.87], ["Zn", 2.88, 0.01, 2.87], ["Zn", 0.01, 2.88, 2.87], ["Zn", 2.88, -2.88, -0.01], ["Zn", 0.01, -2.88, -2.88], ["Zn", -2.88, 0.01, -2.88], ["Zn", -2.88, 0.0, 2.88], ["Zn", -2.88, 2.88, -0.01], ["Zn", -2.88, -2.88, -0.01], ["Zn", 0.0, 2.88, -2.88], ["Zn", 2.88, 0.0, -2.88], ["Zn", 2.88, 2.88, 0.0]]}}}, "notes": {"on all the methods": ["Charges from +2 to 0 were calculated, in a supercell of 64 atoms whose images lie 11.4 Å apart. There, at one mean-value k-point, away from Γ, VASP relaxed 23 defect structures with PBEsol, and then, with r²SCAN, the best at each charge that the defect held. A relaxation stops, often at its first step in the second functional, once it is predicted to gain under 4 meV more in the first or 8 meV in the second (16 after its first step), and that gain is counted. One that runs out of steps may have up to 50 meV left. The size correction (after Kumagai and Oba) uses a static permittivity of 9.2. Of the structures in PBEsol, 12 began from random distortions, at charges of +2, +1 and 0. Where PBEsol left other forms near the best there, the lowest few were relaxed in r²SCAN too. That stage found no clearly lower state that is counted.", "Only the nearest neighbours are listed, so longer bonds may be left out.", "Every value leaves out spin–orbit coupling, which in r²SCAN narrows the host's gap by 0.12 eV (6%).", "The host was relaxed with its symmetry kept. On a coarser k-mesh that both codes took, VASP's gap with the supercell's PAW files differs from our DFT code's in HSE06 by −0.019 eV (−0.7%), and in DD-RSH-CAM by −0.023 eV (−0.7%).", "DD-RSH-CAM's share of exact exchange comes from the electronic permittivity in r²SCAN, and wasn't made self-consistent. Fitted to the screening in the random-phase approximation on r²SCAN's bands, its inverse range is 1.22 Å⁻¹.", "The search can still miss a lower structure. In 91 settled defects of a random sample, twelve further random starting structures at each charge that they held lowered the least energy at some Fermi level by over 0.1 eV in 11, in r²SCAN's first supercell. The median of those falls was 0.4 eV (17% of the gap), and the largest 1.9 eV. Counting unstable charges too, 27 of 424 states fell by over 0.1 eV. This record's values include no such further random structures.", "To scale any error here, 0.1 eV is 4% of this crystal's gap in HSE06. The tests and other runs of ours that the methods' notes cite mostly used earlier builds of the programs."], "on r²SCAN": ["Aligned by the mean electrostatic potential, HSE06's valence-band top lies 0.34 eV below r²SCAN's, and its conduction-band bottom 0.20 eV above r²SCAN's, whose gap is 1.95 eV with the supercell's settings. Unless it is said below, a deep level stays put while those edges move, so its depth changes by that edge's shift.", "With r²SCAN, VASP also relaxed the states that are stable or nearly so in a larger supercell, of 128 atoms whose images lie 16.1 Å apart, and corrected them likewise. That changed their energies by +0.05 eV at +2, +0.01 eV at +1 and +0.01 eV at 0. The results include those changes, while the structures and the relaxation that follows a capture are the first cell's. Any other charge takes the change of the nearest one that was repeated. Counting from the valence-band top, the first cell alone gave (+2/+1) at 1.54 eV; (+1/0) at 2.32 eV.", "At a charge of +2, it has 4 Se at 2.55 Å, where Mg had 4 Se at 2.53 Å. At a charge of +1, with one unpaired electron and 86% of the atoms' spin on one Zr, it has 4 Se at 2.60 Å, where Mg had 4 Se at 2.53 Å. At a charge of 0, with two unpaired electrons and 83% of the atoms' spin on one Zr, it has 4 Se at 2.63 Å, where Mg had 4 Se at 2.53 Å.", "These energies put the crystal 8 meV per atom above its competing phases of other formulas, which is within the functional's error, so it is taken as level with them, which narrows the chemical potentials' range or fixes them.", "At a charge of +1 the defect can capture a hole from the valence-band top, which frees 1.50 eV. The atoms then move, by 1.9 amu^½ Å in mass-weighted distance, and give 0.27 eV to phonons, so the emission peaks at 1.23 eV. Of that relaxation, 0.09 eV is the correction for the cell's size, mostly for the ions' polarisation beyond it. The motion and its forces are only those within the cell. By the forces that set off that motion, the phonons' mean energy is 25 meV, and so the Huang–Rhys factor is 11. That makes the band 0.19 eV wide at half its height in the cold, and 0.29 eV at 300 K. The two states' parabolas cross 1.4 eV up, which is the classical barrier to capture without light. Any error in HSE06's gap passes into these energies. Stiff modes rule the phonons' mean energy, so the Huang–Rhys factor is a lower bound. This isn't the light of a transition within Zr's own d or f shells, which wasn't calculated. In our tests of an earlier version of this method in GaN, emission peaks were 0.15 to 0.9 eV too low, or 4 to 26% of its gap.", "Where Zr has a partly filled d or f shell, its levels are less sure, since r²SCAN misplaces such a shell. No run was made at a negative charge, since the search stops where PBEsol shows no level of the defect's own for more electrons, so such a state isn't ruled out.", "With the Fermi level less than 0.68 eV above the valence-band top its energy is below zero, so it would form until it had pushed the Fermi level back.", "HSE06 often makes so wide a gap too narrow, by a few tenths of an eV or, in the widest, by over 2 eV, so levels may lie further from one edge or both than is given, and one just inside the true gap may be missed. The edges' error also passes into the formation energies of charged states, and of those with a shallow or localised carrier.", "The chemical potentials rest on energies at 0 K in r²SCAN, by our DFT code, of the elements, the host and any competing phases, each relaxed within its symmetry and searched for lower magnetic states in small cells. Those phases were picked from lists of known and predicted crystals by earlier calculations and learned potentials' estimates, so one may have been missed. Unmeasured cells that seem to be only the host with a little of the guest weren't counted.", "The potentials depend on a compound of which our lists have no measured structure. If it isn't really so stable, the defect would usually cost less."], "on HSE06": ["Our DFT code then relaxed the perfect cell and three of the defect's structures in HSE06, on the same lattice. The perfect cell's atoms hardly moved. The valence-band top and the gap of 2.50 eV are HSE06's by our DFT code for the crystal's own cell, whose atoms were relaxed likewise, but on a k-mesh and with its symmetry kept. That hardly changed the gap.", "At each structure's end our DFT code searched for a lower electronic state, with the net spin free. The atoms were held in that search, so it can miss a state that is lower only once they have moved. For the states that count it found none more than 0.03 eV lower.", "With r²SCAN, VASP also relaxed the states that are stable or nearly so in a larger supercell, of 128 atoms whose images lie 16.1 Å apart, and corrected them likewise. That changed their energies by +0.05 eV at +2, +0.01 eV at +1 and +0.01 eV at 0. HSE06 wasn't run in that cell, and its energies at those charges are given the same changes. Any other charge takes the change of the nearest one that was repeated.", "No negative state was found to be stable in the gap.", "Counting from the valence-band top, the study from r²SCAN's energies, in the same gap, has (+2/+1) at 1.50 eV; (+1/0) at 2.32 eV.", "At a charge of +2, it has 4 Se at 2.54 Å, where Mg had 4 Se at 2.53 Å. At a charge of +1, with one unpaired electron and 76% of the atoms' spin on one Zr, it has 4 Se at 2.58 Å, where Mg had 4 Se at 2.53 Å. At a charge of 0, with two unpaired electrons and 70% of the atoms' spin on one Zr, it has 4 Se at 2.62 Å, where Mg had 4 Se at 2.53 Å.", "The defect's own relaxation in HSE06 gained 0.01 eV at +2, 0.01 eV at +1 and 0.00 eV at 0.", "Of that relaxation, 0.10 eV is the correction for the cell's size, mostly for the ions' polarisation beyond it. The motion and its forces are only those within the cell. By the forces that set off that motion, the phonons' mean energy is 25 meV, and so the Huang–Rhys factor is 12. That makes the band 0.20 eV wide at half its height in the cold, and 0.30 eV at 300 K. The two states' parabolas cross 1.1 eV up, which is the classical barrier to capture without light. Any error in HSE06's gap passes into these energies. Stiff modes rule the phonons' mean energy, so the Huang–Rhys factor is a lower bound. This isn't the light of a transition within Zr's own d or f shells, which wasn't calculated. This hybrid's light, as it's calculated here, wasn't checked against measurement.", "Where Zr has a partly filled d or f shell, its levels are less sure, since its starting structures and spins come from semilocal functionals, and a hybrid too can misplace such a shell. No run was made at a negative charge, since the search stops where PBEsol shows no level of the defect's own for more electrons, so such a state isn't ruled out.", "HSE06 often makes so wide a gap too narrow, by a few tenths of an eV or, in the widest, by over 2 eV, so levels may lie further from one edge or both than is given, and one just inside the true gap may be missed."], "on DD-RSH-CAM": ["Our DFT code then relaxed the perfect cell and three of the defect's structures in DD-RSH-CAM, on the same lattice. The perfect cell's atoms moved by up to 0.01 Å, which gained 0.02 eV, and the defect's structures were given the same moves beforehand. The valence-band top and the gap of 3.20 eV are DD-RSH-CAM's by our DFT code for the crystal's own cell, whose atoms were relaxed likewise, but on a k-mesh and with its symmetry kept. That hardly changed the gap. DD-RSH-CAM's share of exact exchange falls from 100% at short range to 16% at long range, which is the inverse of the crystal's electronic permittivity, and is half way between at 0.4 Å.", "At each structure's end our DFT code searched for a lower electronic state, with the net spin free. The atoms were held in that search, so it can miss a state that is lower only once they have moved. For the states that count it found none more than 0.03 eV lower.", "With r²SCAN, VASP also relaxed the states that are stable or nearly so in a larger supercell, of 128 atoms whose images lie 16.1 Å apart, and corrected them likewise. That changed their energies by +0.05 eV at +2, +0.01 eV at +1 and +0.01 eV at 0. DD-RSH-CAM wasn't run in that cell, and its energies at those charges are given the same changes. Any other charge takes the change of the nearest one that was repeated.", "As the Fermi level rises through the gap, the defect's charge goes from +2 to +1, then 0. (+2/+1) lies 1.73 eV above the valence-band top and 1.47 eV below the conduction-band bottom. (+1/0) lies 2.70 eV above the valence-band top and 0.50 eV below the conduction-band bottom. No negative state was found to be stable in the gap.", "Counting from the valence-band top, the study from r²SCAN's energies, in HSE06's gap of 2.5 eV, has (+2/+1) at 1.50 eV; (+1/0) at 2.32 eV. That puts (+2/+1) 0.99 eV and (+1/0) 0.18 eV below HSE06's conduction-band bottom.", "At a charge of +2, it has 4 Se at 2.52 Å, where Mg had 4 Se at 2.52 Å. At a charge of +1, with one unpaired electron and 76% of the atoms' spin on one Zr, it has 4 Se at 2.58 Å, where Mg had 4 Se at 2.52 Å. At a charge of 0, with two unpaired electrons and 72% of the atoms' spin on one Zr, it has 4 Se at 2.62 Å, where Mg had 4 Se at 2.52 Å.", "The defect's own relaxation in DD-RSH-CAM gained 0.01 eV at +2, 0.00 eV at +1 and 0.00 eV at 0.", "At a charge of +1 the defect can capture a hole from the valence-band top, which frees 1.73 eV. The atoms then move, by 2.0 amu^½ Å in mass-weighted distance, and give 0.33 eV to phonons, so the emission peaks at 1.40 eV. Of that relaxation, 0.11 eV is the correction for the cell's size, mostly for the ions' polarisation beyond it. The motion and its forces are only those within the cell. By the forces that set off that motion, the phonons' mean energy is 26 meV, and so the Huang–Rhys factor is 13. That makes the band 0.22 eV wide at half its height in the cold, and 0.32 eV at 300 K. The two states' parabolas cross 1.5 eV up, which is the classical barrier to capture without light. Any error in DD-RSH-CAM's gap passes into these energies. Stiff modes rule the phonons' mean energy, so the Huang–Rhys factor is a lower bound. This isn't the light of a transition within Zr's own d or f shells, which wasn't calculated. This hybrid's light, as it's calculated here, wasn't checked against measurement.", "Where Zr has a partly filled d or f shell, its levels are less sure, since its starting structures and spins come from semilocal functionals, and a hybrid too can misplace such a shell. No run was made at a negative charge, since the search stops where PBEsol shows no level of the defect's own for more electrons, so such a state isn't ruled out."]}, "run_times": ["HSE06 single point, with a search for lower states, in our DFT code (64 atoms): 235 s on 8 vCPUs (AMD EPYC).", "HSE06 relaxation, with a search for lower states, in our DFT code (64 atoms): 91 s on 8 vCPUs (AMD EPYC).", "HSE06 band edges of the host in our DFT code (16 atoms): 20 s on 16 vCPUs (AMD EPYC).", "HSE06 relaxation of the host's own cell in our DFT code (16 atoms): 105 s on 8 vCPUs (Intel Xeon).", "HSE06 band edges of the host in our DFT code (16 atoms): 64 s on 8 vCPUs (AMD EPYC).", "HSE06 relaxation, with a search for lower states, in our DFT code, 3 runs (64 atoms): 19 to 44 s each on one H200.", "DD-RSH-CAM single point, with a search for lower states, in our DFT code (64 atoms): 280 s on 8 vCPUs (AMD EPYC).", "DD-RSH-CAM relaxation, with a search for lower states, in our DFT code (64 atoms): 210 s on 8 vCPUs (AMD EPYC).", "DD-RSH-CAM band edges of the host in our DFT code (16 atoms): 48 s on 16 vCPUs (AMD EPYC).", "DD-RSH-CAM relaxation of the host's own cell in our DFT code (16 atoms): 224 s on 8 vCPUs (Intel Xeon).", "DD-RSH-CAM band edges of the host in our DFT code (16 atoms): 260 s on 8 vCPUs (Intel Xeon).", "DD-RSH-CAM relaxation, with a search for lower states, in our DFT code, 3 runs (64 atoms): 30 to 60 s each on one H200.", "HSE06 single point, with a search for lower states, in our DFT code (64 atoms): 10 s on one H200.", "DD-RSH-CAM single point, with a search for lower states, in our DFT code (64 atoms): 16 s on one H200.", "HSE06 single point of a reference in our DFT code, 2 runs (2 atoms): 17 to 18 s each on 8 vCPUs (AMD EPYC).", "r²SCAN single point, with a search for lower states, in our DFT code, 4 runs (64 atoms): 43 to 173 s each on 8 vCPUs (AMD EPYC).", "r²SCAN single point of a reference in our DFT code, 2 runs (2 atoms): 3 to 6 s each on 8 vCPUs (AMD EPYC).", "G₀W₀ of the host in our DFT code (16 atoms): 23 s on 16 vCPUs (AMD EPYC).", "G₀W₀ of a doped supercell in our DFT code (64 atoms): 77 s on 16 vCPUs (AMD EPYC)."]}